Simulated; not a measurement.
{"formula": "Ag2Cr3TaS8", "space_group": "Pmna", "property": "relaxed structure and formation energy", "method": {"name": "r²SCAN", "program": "dft", "known_error": "On compounds other than oxides and halides in our tests, it missed measured formation enthalpies by 0.06 eV per atom and volumes by 1.6% on average. Its competing phases and elements may have used any of our builds. Put on one zero, their energies agreed within 0.13 meV per atom in nine of ten, but about one magnetic run in fifty ended in another state."}, "notes": ["A learned potential took the relaxation's first steps, and DFT finished it. No distortion of lower symmetry was looked for, except any that an order of spins or orbitals brings, so the crystal may be unstable against one.", "The values with spin–orbit coupling rest on a further run, with no atom moved and the spins started along c. All the others leave it out.", "The hull is built from a list of measured and predicted phases of these elements, in the same method. Most of those were relaxed by a learned potential and then loosely by DFT, which in a few left the potential's cell as it was.", "In our tests the cohesive energies of 22 transition metals missed by 0.4 eV per atom on average, and a compound carries its elements' errors in proportion.", "A label such as Cr1 counts that element's sites, in the structure's order.", "The formation energy is relative to fcc Ag, antiferromagnetic bcc Cr, bcc Ta and orthorhombic S₈.", "Its gap is called direct or indirect in the zone of the magnetic cell, which is twice as large as the crystal's primitive cell and folds its bands.", "r²SCAN can choose the wrong magnetic order, or give one to a crystal that really has none."], "caution": "Some of these results are doubtful; see the notes after them.", "structure": {"cell": {"a": 7.306, "b": 7.204, "c": 10.264}, "sites": [["Ag", "4h", 0, 0.2321, 0.3731], ["Cr", "2a", 0, 0, 0], ["Cr", "4g", 0.25, 0.7438, 0.25], ["Ta", "2d", 0, 0.5, 0], ["S", "4h", 0, 0.0397, 0.7662], ["S", "4h", 0, 0.4835, 0.7617], ["S", "8i", 0.2269, 0.2489, 0.9873]], "relaxed_in": "r²SCAN", "before_relaxation": {"source": "a calculated one from the Alexandria database", "space_group": "Pmna", "cell": {"a": 7.351, "b": 7.192, "c": 10.284}, "sites": [["Ag", "4h", 0, 0.2293, 0.3739], ["Cr", "2a", 0, 0, 0], ["Cr", "4g", 0.25, 0.7414, 0.25], ["Ta", "2d", 0, 0.5, 0], ["S", "4h", 0, 0.0432, 0.7674], ["S", "4h", 0, 0.4837, 0.761], ["S", "8i", 0.2264, 0.2473, 0.9864]]}}, "values": {"formation_energy_eV_per_atom": -0.89, "energy_above_hull_meV_per_atom": 0, "cohesive_energy_eV_per_atom": 4.3, "band_gap_eV": 0.48, "gap_is_direct": true, "least_direct_gap_eV": 0.48, "density_g_per_cm3": 4.98, "volume_Å3_per_atom": 19.29, "magnetic_order": "antiferromagnetic", "kind_of_order_is_decided_in_this_method": true, "net_moment_μB_per_formula_unit": 0.0, "formation_energy_with_spin_orbit_eV_per_atom": -0.889, "band_gap_with_spin_orbit_eV": 0.47, "dimensions_of_bonding": 3, "is_polar": false, "nearest_neighbours_Å": {"Cr–S": 2.41, "Ag–S": 2.42, "Ta–S": 2.45}, "neighbours": {"Ag": "4 S (1 at 2.42, 2 at 2.46 and 1 at 2.47 Å) [AgS₄ tetrahedron]", "Cr1 and Cr2": "6 S at 2.41 to 2.46 Å [CrS₆ octahedron, angles 82 to 99°]", "Ta": "6 S (2 at 2.45 and 4 at 2.46 Å) [TaS₆ octahedron, angles 85 to 95°]", "S1": "3 Cr (2 at 2.41 and 1 at 2.42 Å) and 1 Ag at 2.42 Å", "S2 and S3": "1 Ta at 2.45 to 2.46 Å, 2 Cr at 2.44 to 2.46 Å and 1 Ag at 2.46 to 2.47 Å"}, "shortest_distances_of_other_pairs_Å": {"Cr–Ta": 3.6, "Cr–Cr": 3.65}, "lowest_mixture_of_other_formulas": [{"formula": "AgCrS2", "space_group": "R-3m", "share_of_atoms": 0.571, "formation_energy_eV_per_atom": -0.744, "structure_is_by_analogy": true}, {"formula": "CrTaS4", "space_group": "C2", "share_of_atoms": 0.429, "formation_energy_eV_per_atom": -1.081, "structure_is_by_analogy": true}], "energy_above_that_mixture_meV_per_atom": -1}, "notes_on_the_results": {"notes": ["Through its 4 S, Ag shares corners with 9 Cr and 3 Ta. Through its 6 S, each Cr shares edges with 4 Cr and 2 Ta, and corners with 6 Ag. Through its 6 S, Ta shares edges with 6 Cr, and corners with 6 Ag.", "The AgCrS₂ in the mixture lies 14 meV per atom below a measured form, which is in space group R3m (COD 1534298).", "Another structure of this formula, one from the Materials Project in space group R-3m, lies 5 meV per atom above the crystal, which counts as a tie, and has nearly the same volume.", "Without a U, the gap in r²SCAN of a compound with moments on an open d shell can be several times too narrow."]}, "run_times": {"relaxation_and_ground_state": ["The learned potential PET-OMat, first guess at the structure, which DFT may not use (28 atoms): 11 s on 4 vCPUs (Intel Xeon).", "r²SCAN single point, 2 runs (28 atoms): 34 s (36 k-points, light settings) and 72 s (24 k-points, spin-polarised) on 4 vCPUs (Intel Xeon).", "r²SCAN single point, 21 runs (spin-polarised): from 8 s (28 atoms, 36 k-points, light settings) to 76 s (28 atoms, 128 k-points) on 16 vCPUs, summing to 9.5 min.", "r²SCAN relaxation (28 atoms, 36 k-points, spin-polarised, 5 steps): 13 s on 16 vCPUs (AMD EPYC).", "r²SCAN single point with band energies, 3 runs (56 atoms, spin-polarised): from 44 s (12 k-points, bands at 10 k-points) to 2.6 min (36 k-points, bands at 64 k-points) on 16 vCPUs (Intel Xeon), summing to 4.2 min.", "r²SCAN+SOC single point with band energies (56 atoms, 12 k-points, bands at 10 k-points): 4.8 min on 16 vCPUs (Intel Xeon).", "Together these used 5.1 vCPU-hours."]}}